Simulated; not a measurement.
{"title": "Co-reactant's ligand exchange, on hydroxylated hexagonal La₂O₃(0001), with 10.0 OH per nm²: first ZrCp(NMe₂)₃ binds at O–H and loses NMe₂ as HNMe₂; and in this step H₂O replaces the grafted group's NMe₂ with OH, releasing HNMe₂", "sort": "co-reactant's ligand exchange", "process": "Steps of this sort occur in a co-reactant's half-cycle of atomic layer deposition. These molecules and this surface are one of many combinations that were calculated for comparison, and need not be a working process.", "equation": "O–Zr(C₅H₅)(NMe₂)₂* + H₂O → O–Zr(C₅H₅)(NMe₂)(OH)* + HNMe₂", "notation": "A star marks what is bound to the surface. The atoms before a grafted atom count the surface's hydrogens that its ligands have taken, and it may be bonded to more. Cp is cyclopentadienyl and NMe₂ is dimethylamido.", "surface": "hydroxylated hexagonal La₂O₃(0001), with 10.0 OH per nm², carrying the product of O–H* + ZrCp(NMe₂)₃ → O–Zr(C₅H₅)(NMe₂)₂* + HNMe₂. Its Zr atom is bonded to one O and one OH of the face's own", "molecules": ["ZrCp(NMe₂)₃, (cyclopentadienyl)tris(dimethylamido)zirconium", "H₂O, water", "HNMe₂, dimethylamine"], "series": [{"series": "on several surfaces: first ZrCp(NMe₂)₃ binds at X–H and loses NMe₂ as HNMe₂; and in this step H₂O replaces the grafted group's NMe₂ with OH, releasing HNMe₂", "what_changes": "the surface", "here": "hydroxylated hexagonal La₂O₃(0001), with 10.0 OH per nm²"}, {"series": "on hydroxylated hexagonal La₂O₃(0001), with 10.0 OH per nm²: first M(C₅H₅)(NMe₂)₃ binds at O–H and loses NMe₂ as HNMe₂; and in this step H₂O replaces the grafted group's NMe₂ with OH, releasing HNMe₂", "what_changes": "the central atom M", "here": "Zr"}, {"series": "on hydroxylated hexagonal La₂O₃(0001), with 10.0 OH per nm²: first a precursor of Zr binds at O–H and loses NMe₂ as HNMe₂; and in this step H₂O replaces the grafted group's NMe₂ with OH, releasing HNMe₂", "what_changes": "the rest of the precursor", "here": "ZrCp(NMe₂)₃"}], "method": {"slab": "The slab was cut from the bulk crystal, with 2 layers of five planes, of which the lowest is held. Water was split on it, at places that were sought with the learned potential PET-MAD and ranked in r²SCAN+rVV10. Its top layer is an oxyhydroxide, with one OH in twelve buried. Its back is bare and relaxed. The cell has r²SCAN+rVV10's own lattice constants. The ending has many forms. This is the lowest that a search found in this cell, and an adsorbate may bring about a lower one. For this record DFT relaxed all but the 45 held atoms of the slab's 136 (La₃₆ZrC₉H₂₈N₂O₆₀), in a periodic cell of 11.79 by 11.79 Å at 120° (1.20 nm²) that is 30 Å high.", "dft": "Plane-wave PAW DFT in our DFT code, with a cutoff of 540 eV (around which the plane waves fade out), the Γ point alone, Gaussian smearing of 0.01 eV and a dipole correction. Each gas is one molecule in a box, at the same cutoff. Structures were converged on r²SCAN+rVV10's own forces, to 0.03 eV/Å unless a doubt says otherwise, by our optimiser, in which a learned potential only chooses the next point. Each energy is then a single point with a search for lower electronic states, magnetic ones included. The values in HSE06-D3(BJ), rev-vdW-DF2, RPBE and ωB97M-V are such single points on r²SCAN+rVV10's structures, and not those methods' own minima or saddles. RPBE has no dispersion term, so can put a state that dispersion binds, as it does a large adsorbed molecule, far too high.", "search": "Paths were searched with the potential PET-MAD (PET-MAD-S 1.6, learned from r²SCAN without spin), with D3(BJ) added. From 8 choices of reacting atoms it relaxed 195 poses with the bonds half made, tried to climb from 32 of them to saddles, and drove the bonds from 20 other starts, and found 28 paths, repeats included. The choices were of these sorts: at the grafted Zr, with the molecule's hydrogen going straight to the NMe₂; at the grafted Zr, with the molecule's proton passed on by an OH bonded to three La; at the grafted Zr, with the molecule's proton passed on by an OH bonded to two La and one Zr. A second learned potential made 161 further searches for saddles and relaxed 200 poses of the adsorbed gas. 5 of the lowest paths were then tried in DFT. The record gives one that runs downhill from the gas if there is one, and otherwise the lowest, preferring those without side reactions. Each saddle has a negative curvature in DFT, and was followed down on both sides. A lower path, or another reaction altogether, may exist. Any barrier between the gas and the path's start wasn't searched for in DFT.", "zero_point_terms": "They are harmonic, from the vibrations of 13 atoms at and around the reacting bonds, with all the others held. Each is for r²SCAN+rVV10's own states, and needn't suit a method whose value is between others.", "warnings": "The optimiser's points go through the program's interface for dynamics, which can warn of a trajectory's energy whenever the search jumps to an unrelated structure. A real change of electronic state at a given structure shows against its single point, and is then listed as a doubt."}, "known_errors": ["This sort of step missed our check against measurements. Against 4 measured apparent activation energies, of silanes with silica's OH and of water with Al–CH₃, with zero-point terms added, r²SCAN+rVV10 was off by 0.27 eV on average (31% of their mean size), and too low in 2. On the same structures the error was 0.26 eV (30%) in HSE06-D3(BJ), 0.28 eV (33%) in rev-vdW-DF2, 0.48 eV (56%) in RPBE. Of 5 differences over 0.3 eV between those cases, r²SCAN+rVV10 had the right sign in 3, and was off by 0.45 eV (55%) on average. One reference was measured in supercritical CO₂, and one is our slope through two measured rates. No barrier of a metal precursor, or on a nitride, was checked. As a rough test of energies, one molecule's ligand exchanges in r²SCAN+rVV10 released this share of a whole cycle's measured heat, which includes the film's condensation: 72% for Al₂O₃.", "In 97 random steps of this kind, searched with one potential, a second search with twice the tries found a path more than 0.1 eV lower, or one with no barrier, in 16, where barriers averaged 0.9 eV. Three slower ones hadn't ended, and neither search can find a mechanism that wasn't among its routes.", "On our structures, mostly of non-metals, VASP's single points repeated 133 of r²SCAN+rVV10's barriers to 0.008 eV on average (1% of their mean size), and 159 reaction energies to 0.012 eV (1%). A finer k-mesh moved such values by under 0.01 eV on average (under 1%), and by 0.17 eV at most.", "Energies are electronic ones, extrapolated to no smearing, with no zero-point, thermal or entropy terms and no spin–orbit coupling. They hold for this slab and coverage, and the slab's size wasn't varied for this case."], "doubts": ["Some of these results are doubtful; see the notes after them."], "reacting_bonds": {"site_and_mechanism": "at the grafted Zr, with the molecule's hydrogen going straight to the NMe₂", "bonds_to_form": ["H138–N120", "Zr108–O137"], "bonds_to_break": ["O137–H138"], "bonds_free_to_break_or_stay": ["Zr108–N120"]}, "outcome": "One saddle was found on the path.", "values": [{"quantity": "barrier", "definition": "The energy of the saddle less that of the adsorbed complex. The path itself starts 0.28 eV above the latter, and no barrier between those two was calculated.", "eV": {"r²SCAN+rVV10": 0.43, "HSE06-D3(BJ)": 0.56, "rev-vdW-DF2": 0.44, "RPBE": 0.4, "ωB97M-V": 0.47}, "agreement": "The slab's 4 methods with dispersion span 0.13 eV, or 30% of r²SCAN+rVV10's value.", "zero_point_term_to_add_eV": {"r²SCAN+rVV10": -0.12}}, {"quantity": "saddle's energy from the gas", "definition": "The energy of the saddle less that of the reactants apart. It's negative where the saddle lies below the gas's level.", "eV": {"r²SCAN+rVV10": -0.45, "HSE06-D3(BJ)": -0.3, "rev-vdW-DF2": -0.34, "RPBE": 0.15, "ωB97M-V": -0.31}, "agreement": "The slab's 4 methods with dispersion agree on the sign, and span 0.15 eV, or 33% of r²SCAN+rVV10's value. RPBE, without dispersion, has the opposite sign to r²SCAN+rVV10.", "zero_point_term_to_add_eV": {"r²SCAN+rVV10": -0.01}}, {"quantity": "reverse barrier", "definition": "The energy of the saddle less that of the path's end.", "eV": {"r²SCAN+rVV10": 0.68, "HSE06-D3(BJ)": 0.64, "rev-vdW-DF2": 0.59, "RPBE": 0.62, "ωB97M-V": 0.83}, "agreement": "The slab's 4 methods with dispersion span 0.24 eV, or 35% of r²SCAN+rVV10's value.", "zero_point_term_to_add_eV": {"r²SCAN+rVV10": -0.18}}, {"quantity": "adsorption energy", "definition": "The energy of the adsorbed complex less that of the reactants apart. It's negative where the gas binds. The value includes a change of the surface's own, in which La77–O92 and La77–O99 parted. Only places near the reacting sites were searched.", "eV": {"r²SCAN+rVV10": -0.88, "HSE06-D3(BJ)": -0.86, "rev-vdW-DF2": -0.78, "RPBE": -0.25, "ωB97M-V": -0.78}, "agreement": "The slab's 4 methods with dispersion agree on the sign, and span 0.10 eV, or 11% of r²SCAN+rVV10's value. RPBE, without dispersion, has the same sign as r²SCAN+rVV10.", "zero_point_term_to_add_eV": {"r²SCAN+rVV10": 0.11}}, {"quantity": "reaction energy", "definition": "The energy of the products apart less that of the reactants apart. It's negative where the step releases energy. The surface after was relaxed from this path's end, and may not be in its lowest form.", "eV": {"r²SCAN+rVV10": -0.95, "HSE06-D3(BJ)": -0.84, "rev-vdW-DF2": -0.9, "RPBE": -1.18, "ωB97M-V": -0.93}, "agreement": "The slab's 4 methods with dispersion agree on the sign, and span 0.11 eV, or 12% of r²SCAN+rVV10's value. RPBE, without dispersion, has the same sign as r²SCAN+rVV10.", "zero_point_term_to_add_eV": {"r²SCAN+rVV10": 0.08}}, {"quantity": "reaction energy before anything leaves", "definition": "The energy of the path's end less that of the reactants apart.", "eV": {"r²SCAN+rVV10": -1.12, "HSE06-D3(BJ)": -0.95, "rev-vdW-DF2": -0.93, "RPBE": -0.47, "ωB97M-V": -1.14}, "agreement": "The slab's 4 methods with dispersion agree on the sign, and span 0.21 eV, or 19% of r²SCAN+rVV10's value. RPBE, without dispersion, has the same sign as r²SCAN+rVV10.", "zero_point_term_to_add_eV": {"r²SCAN+rVV10": 0.17}}, {"quantity": "desorption energy of what leaves", "definition": "The energy of the products apart less that of the path's end. It includes the surface's relaxation afterwards, and no barrier to it was searched for.", "eV": {"r²SCAN+rVV10": 0.17, "HSE06-D3(BJ)": 0.11, "rev-vdW-DF2": 0.04, "RPBE": -0.71, "ωB97M-V": 0.22}, "agreement": "The slab's 4 methods with dispersion agree on the sign, and span 0.18 eV, or 106% of r²SCAN+rVV10's value. RPBE, without dispersion, has the opposite sign to r²SCAN+rVV10.", "zero_point_term_to_add_eV": {"r²SCAN+rVV10": -0.09}}], "rate_constants": {"about": "log₁₀ of rates in s⁻¹ over one saddle at one site, by harmonic transition-state theory. Each takes its method's energies, and r²SCAN+rVV10's quantum vibrations of the atoms that the zero-point terms cover, with those under 50 cm⁻¹ raised to that. The spread is that of the methods with dispersion. It isn't the whole error, since tunnelling, other paths, anharmonic motion and the other atoms' entropy are left out. None is given where a barrier is too low for the theory, or from a molecule that the method binds by under 3kT. They haven't been checked against measurements, and aren't rates of growth or etching.", "tables": [{"of": "From the gas over the saddle. It's for a free site and an ideal gas at 1 Torr, and holds while adsorbed molecules mostly desorb again. None is given where they would mostly fill the site.", "rates": [{"celsius": 400, "log10_per_second": {"r²SCAN+rVV10": null, "HSE06-D3(BJ)": 4.9, "rev-vdW-DF2": null, "RPBE": 1.5, "ωB97M-V": 4.9}}]}, {"of": "From the adsorbed complex over the saddle. The molecule can desorb instead, so this doesn't rank gases by how readily they react.", "rates": [{"celsius": 100, "log10_per_second": {"r²SCAN+rVV10": 8.8, "HSE06-D3(BJ)": 7.1, "rev-vdW-DF2": 8.7, "RPBE": 9.3, "ωB97M-V": 8.3}, "spread_in_decades": 1.7}, {"celsius": 200, "log10_per_second": {"r²SCAN+rVV10": 9.8, "HSE06-D3(BJ)": 8.4, "rev-vdW-DF2": 9.7, "RPBE": 10.1, "ωB97M-V": 9.4}, "spread_in_decades": 1.4}, {"celsius": 300, "log10_per_second": {"r²SCAN+rVV10": 10.4, "HSE06-D3(BJ)": 9.3, "rev-vdW-DF2": 10.4, "RPBE": null, "ωB97M-V": 10.1}, "spread_in_decades": 1.1}, {"celsius": 400, "log10_per_second": {"r²SCAN+rVV10": 10.9, "HSE06-D3(BJ)": 9.9, "rev-vdW-DF2": 10.8, "RPBE": null, "ωB97M-V": 10.6}, "spread_in_decades": 1.0}]}, {"of": "Backwards from the path's end over the saddle. The molecule can desorb instead, so this doesn't rank gases by how readily they react.", "rates": [{"celsius": 100, "log10_per_second": {"r²SCAN+rVV10": null, "HSE06-D3(BJ)": null, "rev-vdW-DF2": null, "RPBE": null, "ωB97M-V": 3.8}}, {"celsius": 200, "log10_per_second": {"r²SCAN+rVV10": null, "HSE06-D3(BJ)": null, "rev-vdW-DF2": null, "RPBE": null, "ωB97M-V": 5.8}}]}]}, "notes": ["A separate search over sites and conformers found no product of this equation alone that lies more than 0.05 eV below this path's."], "states": {"about": "All of these are r²SCAN+rVV10's, unless a key names another method. An atom's number is its place in the cell, and a bonded neighbour is any atom within about 1.3 times the sum of the covalent radii, which at a saddle can be a mere contact. Energies count from the surface before the step, with any arriving gas far away. An imaginary wavenumber is from DFT's curvature along a direction that the optimiser's model gave, so its size is a lower limit. Stiff vibrations are the harmonic ones above 1300 cm⁻¹, of the atoms around the reacting bonds alone. A slab's gap and edges are those of the whole thin slab at its k-points, surface states and underside included, so they aren't the material's own. Where a molecule has no bound empty level, its LUMO is a state of its box. The dipole is the whole cell's, and is positive where its positive end is on top.", "in_order": [{"state": "the surface before the step", "is": "a minimum", "lengths_Å": {"Zr108–N120": 2.18}, "bonded_neighbours_Å": {"Zr108": "O93 1.93, O100 2.26, N120 2.18, N129 2.20, C113 2.58, C109 2.58, C110 2.63, C112 2.64, C111 2.67", "N120": "C121 1.44, C119 1.45, Zr108 2.18"}, "bader_charges_e": {"Zr108": 2.43, "N120": -1.21}, "gap_eV": {"r²SCAN+rVV10": 3.35, "HSE06-D3(BJ)": 4.02}, "band_edges_from_the_vacuum_eV": {"r²SCAN+rVV10": {"highest_filled": -4.64, "lowest_empty": -1.29}, "HSE06-D3(BJ)": {"highest_filled": -5.19, "lowest_empty": -1.17}}, "dipole_e_Å": 0.29}, {"state": "the arriving gas", "is": "a molecule of H₂O", "lengths_Å": {"O137–H138": 0.96}, "stiff_vibrations_per_cm": [1642, 3811, 3913], "bonded_neighbours_Å": {"O137": "H138 0.96, H139 0.96", "H138": "O137 0.96"}, "bader_charges_e": {"O137": -1.13, "H138": 0.57}, "homo_lumo_gap_eV": {"r²SCAN+rVV10": 7.22, "HSE06-D3(BJ)": 7.97}}, {"state": "the adsorbed complex", "is": "a minimum off the path, the lowest that was found with the gas whole, which may lie at another site", "energy_eV": -0.88, "lengths_Å": {"O137–H138": 0.99, "O137–La77": 2.65, "H138–La77": 2.92}, "bonded_neighbours_Å": {"La77": "O68 2.38, O71 2.39, O65 2.43, O86 2.48, O83 2.62, O89 2.65, O137 2.65", "O137": "H139 0.99, H138 0.99, La77 2.65", "H138": "O137 0.99"}, "bader_charges_e": {"La77": 2.12, "O137": -1.29, "H138": 0.63, "sum over the atoms from the gas": -0.04}, "gap_eV": {"r²SCAN+rVV10": 3.35, "HSE06-D3(BJ)": 4.23}, "dipole_e_Å": 0.12, "other_bonds_since_the_reactants": "La77–O137 formed, and La77–O92 and La77–O99 parted"}, {"state": "the path's start", "is": "a minimum", "energy_eV": -0.59, "lengths_Å": {"H138–N120": 1.79, "Zr108–O137": 3.66, "O137–H138": 1.01, "Zr108–N120": 2.22}}, {"state": "the saddle", "is": "a saddle", "energy_eV": -0.45, "lengths_Å": {"H138–N120": 1.36, "Zr108–O137": 3.06, "O137–H138": 1.18, "Zr108–N120": 2.33}, "angles_deg": {"O137–H138–N120": 166, "Zr108–N120–H138": 82, "H138–O137–Zr108": 52, "N120–Zr108–O137": 54}, "imaginary_wavenumber_per_cm": 702, "bonded_neighbours_Å": {"Zr108": "O93 1.93, O100 2.16, N129 2.15, N120 2.33, C109 2.65, C113 2.66, C110 2.68, C112 2.70, C111 2.71", "N120": "C121 1.46, C119 1.46, Zr108 2.33", "O137": "H139 0.96, H138 1.18, La74 2.99", "H138": "O137 1.18"}, "bader_charges_e": {"Zr108": 2.45, "N120": -1.2, "O137": -1.24, "H138": 0.55}, "gap_eV": {"r²SCAN+rVV10": 3.47, "HSE06-D3(BJ)": 4.27}, "dipole_e_Å": 0.42, "other_bonds_since_the_reactants": "La74–O137 formed"}, {"state": "the path's end", "is": "a minimum", "energy_eV": -1.12, "lengths_Å": {"H138–N120": 1.02, "Zr108–O137": 2.23, "O137–H138": 2.17, "Zr108–N120": 2.65}, "bonded_neighbours_Å": {"Zr108": "O93 1.94, O100 2.15, O137 2.23, N129 2.19, N120 2.65, C113 2.73, C112 2.73, C111 2.76, C109 2.78, C110 2.79", "N120": "H138 1.02, C119 1.47, C121 1.47, Zr108 2.65", "O137": "H139 0.96, Zr108 2.23, La74 2.66", "H138": "N120 1.02"}, "bader_charges_e": {"Zr108": 2.49, "N120": -1.08, "O137": -1.27, "H138": 0.39}, "gap_eV": {"r²SCAN+rVV10": 3.32, "HSE06-D3(BJ)": 3.9}, "dipole_e_Å": 0.51, "other_bonds_since_the_reactants": "La74–O137 formed"}, {"state": "the surface after the step", "is": "a minimum", "lengths_Å": {"Zr108–O137": 2.13}, "stiff_vibrations_per_cm": [3842], "bonded_neighbours_Å": {"Zr108": "O93 1.98, O137 2.13, O100 2.21, O88 2.32, N129 2.25, C110 2.65, C111 2.65, C109 2.66, C113 2.67, C112 2.67", "O137": "H139 0.96, Zr108 2.13"}, "bader_charges_e": {"Zr108": 2.53, "O137": -1.26}, "gap_eV": {"r²SCAN+rVV10": 3.12, "HSE06-D3(BJ)": 3.78}, "band_edges_from_the_vacuum_eV": {"r²SCAN+rVV10": {"highest_filled": -4.51, "lowest_empty": -1.4}, "HSE06-D3(BJ)": {"highest_filled": -5.07, "lowest_empty": -1.29}}, "dipole_e_Å": 0.18, "other_bonds_since_the_reactants": "O88–Zr108 formed, and La76–O88 parted"}, {"state": "the leaving gas", "is": "a molecule of C₂H₇N", "lengths_Å": {"H138–N120": 1.01}, "bonded_neighbours_Å": {"N120": "H138 1.01, C121 1.45, C119 1.45", "H138": "N120 1.01"}, "bader_charges_e": {"N120": -1.03, "H138": 0.34}, "homo_lumo_gap_eV": {"r²SCAN+rVV10": 5.15, "HSE06-D3(BJ)": 5.6}}]}, "structures": {"about": "Positions in Å of the reacting groups and the atoms that hold them, with the vacuum along +z. The slab is periodic in its plane, so two bonded atoms may be printed a cell apart. The minima and saddles are r²SCAN+rVV10's.", "the path's start": "La74 2.04 8.02 16.01; Zr108 0.18 9.91 19.20; C119 2.18 11.09 21.54; N120 2.04 10.68 20.15; C121 3.08 11.35 19.41; H122 3.14 10.73 21.97; H123 2.19 12.18 21.64; H124 1.37 10.72 22.17; H125 2.97 12.45 19.44; H126 4.08 11.13 19.80; H127 3.04 11.02 18.37; O137 3.48 8.37 19.58; H138 2.88 9.12 19.86; H139 4.02 8.18 20.36", "the saddle": "La74 1.97 7.99 16.20; Zr108 0.07 9.83 19.14; C119 2.35 10.63 21.55; N120 2.12 10.34 20.13; C121 3.17 11.04 19.39; H122 3.31 10.22 21.90; H123 2.39 11.72 21.72; H124 1.55 10.24 22.18; H125 3.19 12.11 19.63; H126 4.17 10.65 19.63; H127 2.97 10.91 18.33; O137 2.59 8.08 19.12; H138 2.41 9.08 19.73; H139 2.51 7.35 19.74", "the path's end": "La74 2.07 7.96 16.11; Zr108 0.55 9.76 19.02; C119 2.64 10.89 21.83; N120 2.69 10.39 20.45; C121 3.86 10.95 19.77; H122 3.57 10.68 22.37; H123 2.51 11.98 21.80; H124 1.80 10.46 22.36; H125 3.83 12.04 19.81; H126 4.81 10.63 20.23; H127 3.87 10.63 18.73; O137 2.14 8.22 18.76; H138 2.82 9.38 20.46; H139 2.01 7.41 19.26"}, "notes_on_the_results": {"doubts": ["In the adsorbed complex, from which the barrier counts, the gas is bonded to La77 and not to the reacting site. It binds there by 0.88 eV in r²SCAN+rVV10, so much of that value may be its release, and not the reaction's own barrier."]}, "run_times": ["search for the lowest product with the learned potential PET-MAD and D3(BJ), 2 runs (139 to 146 atoms): 535 to 1,022 s each on 16 vCPUs (AMD EPYC).", "first guesses at the step's saddles with the learned potential PET-MAD and D3(BJ), 2 runs (139 to 146 atoms): 710 to 808 s each on 16 vCPUs (AMD EPYC).", "relaxations with a learned potential, and not DFT, 3 runs (129 to 139 atoms): 21 to 71 s each on one shared H100.", "checks of the proposed structures with the learned potential PET-MAD and D3(BJ), 3 runs (139 to 146 atoms): 90 to 342 s each on 8 vCPUs (AMD EPYC, Intel Xeon).", "r²SCAN+rVV10 relaxation in our DFT code, with the learned potential PET-MAD choosing the steps, 15 runs (108 to 139 atoms): 58 to 305 s each on 16 vCPUs (AMD EPYC, Intel Xeon).", "r²SCAN+rVV10 single point in our DFT code, with a search for lower electronic states, 18 runs (108 to 139 atoms): 65 to 428 s each on 16 vCPUs (AMD EPYC, AMD EPYC 9755, Intel Xeon).", "r²SCAN+rVV10 relaxation of a molecule in our DFT code, with the learned potential PET-MAD choosing the steps (38 atoms): 38 s on 16 vCPUs (AMD EPYC).", "r²SCAN+rVV10 single point of a molecule in our DFT code, with a search for lower electronic states (38 atoms): 39 s on 16 vCPUs (AMD EPYC).", "search for the step's paths with the learned potential PET-MAD and D3(BJ) (139 atoms): 7,256 s on 16 vCPUs (AMD EPYC).", "searches for saddles and their ends with a learned potential, and not DFT, 3 runs (139 atoms): 17 to 757 s each on one shared H100.", "turning groups about their bonds, with no energies: 3 s on 4 vCPUs (AMD EPYC).", "r²SCAN+rVV10 relaxation of a molecule in our DFT code, with the learned potential PET-MAD choosing the steps, 3 runs (3 to 10 atoms): 12 to 62 s each on 8 vCPUs (AMD EPYC, Intel Xeon).", "r²SCAN+rVV10 single point of a molecule in our DFT code, with a search for lower electronic states, 3 runs (3 to 10 atoms): 15 to 71 s each on 8 vCPUs (AMD EPYC, Intel Xeon).", "r²SCAN+rVV10 search for saddles and their ends in our DFT code, with the learned potential PET-MAD choosing the steps (139 atoms): 1,122 s on 16 vCPUs (AMD EPYC).", "rev-vdW-DF2 single point of a molecule in our DFT code, with a search for lower electronic states, 2 runs (3 to 10 atoms): 11 to 26 s each on 8 vCPUs (AMD EPYC).", "RPBE single point of a molecule in our DFT code, with a search for lower electronic states, 2 runs (3 to 10 atoms): 6 to 16 s each on 8 vCPUs (AMD EPYC).", "HSE06-D3(BJ) single point of a molecule in our DFT code, with a search for lower electronic states, 2 runs (3 to 10 atoms): 12 to 31 s each on 8 vCPUs (AMD EPYC).", "ωB97M-V single point of a molecule in our DFT code, with a search for lower electronic states, 2 runs (3 to 10 atoms): 34 to 71 s each on 8 vCPUs (AMD EPYC).", "rev-vdW-DF2 single point in our DFT code, with a search for lower electronic states (136 atoms): 123 s on 16 vCPUs (Intel Xeon).", "RPBE single point in our DFT code, with a search for lower electronic states (136 atoms): 261 s on 16 vCPUs (Intel Xeon).", "HSE06-D3(BJ) single point in our DFT code, with a search for lower electronic states (136 atoms): 16 s on one H100.", "ωB97M-V single point in our DFT code, with a search for lower electronic states (136 atoms): 44 s on one H100.", "rev-vdW-DF2 single points on 4 structures in our DFT code, with a search for lower electronic states (139 atoms): 470 s on 16 vCPUs (AMD EPYC 9755).", "RPBE single points on 4 structures in our DFT code, with a search for lower electronic states (139 atoms): 306 s on 16 vCPUs (Intel Xeon 6975P-C).", "HSE06-D3(BJ) single points on 4 structures in our DFT code, with a search for lower electronic states (139 atoms): 60 s on one H100.", "ωB97M-V single points on 4 structures in our DFT code, with a search for lower electronic states (139 atoms): 243 s on one H100.", "r²SCAN+rVV10 force constants by finite differences in our DFT code, 5 runs (129 to 139 atoms): 387 to 3,468 s each on 16 vCPUs (AMD EPYC, Intel Xeon, Intel Xeon 6975P-C).", "r²SCAN+rVV10 force constants by finite differences in our DFT code, 2 runs (3 to 10 atoms): 35 to 254 s each on 8 vCPUs (AMD EPYC, Intel Xeon)."]}